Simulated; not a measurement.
{"material": "amorphous SiO₂/largely crystalline HfO₂ with an oxide layer of 50% Na and 50% Tc, at 10.9×10¹⁴ cations/cm²", "family": "thinner and thicker dipole layers between amorphous silica and largely crystalline hafnia", "design": {"dopant": "Na", "codopant": "Tc", "share": 50, "cations": 12}, "added_cations_1e14_per_cm2": {"Na": 5.44, "Tc": 5.44}, "method": "Learned potentials made this structure. NEP89 quenched the two films, and PET-MAD relaxed them, and then, with every mass set to 25 u, melted the middle of the stack at 5000 K, held it at 3200 K for 4.5 ps, cooled it to 1400 K in 9 ps and then to 100 K, and relaxed it. r²SCAN at 500 eV (PAW, Γ point, dipole correction) then relaxed it for up to 12 steps, towards 0.12 eV/Å. Atoms tagged 0 stayed where the potentials put them, and those tagged 2 moved as one body. The undoped stacks' and crystalline oxides' values were calculated beforehand in the DFT code, with the same PAW files. A threshold shift is the vacuum step of a blank, which is the same stack with a layer of HfO₂, less this stack's. In trials with Tc alone, at eight cations a cell, no chain of bonds joined the silica to the hafnia in 8 of 11 cells. The shift of such a cell is that of two separate faces with the oxide between them, and not of a bonded gate stack. The blank's layer has as many cations as this one. What HSE06 adds to the blank is taken from a blank with eight. No cell was tested for whether bonds still join the silica to the hafnia.", "check_against_measurements": "At this dose the method failed its check. With La, Al and Y, mean shifts from the blank were 0.37 V off, where predicting no shift gives 0.29, though the three came out in the measured order. From the stack with no layer, which wasn't the check's zero, they were 0.20 V off. The measured values were interpolated or scaled from other doses, and the other elements and quantities are unchecked at this one. No measured shift was compared for Na. No measured shift was compared for Tc.", "limits": "There is no silicon channel, gate metal or fixed charge, and the layer was put at the interface by hand. The potentials have no explicit long-range electrostatics. PET-MAD's energies favour large dipoles more than r²SCAN's do, so it probably exaggerates differences between layers. The slab's free faces can set its gap. The melt's height is fixed by an assumed volume for each oxide, which the added thickness mostly repeats.", "note": "This is one small glass. Its step scatters from glass to glass by 0.6 to 1.2 V, depending on the layer, so only the mean of many is a prediction. A state's shares are as the DFT code divides it among the atoms, and another division would give other shares.", "zero_of_the_shifts": "The blank only adds HfO₂ to HfO₂, which should shift nothing, yet its vacuum step lies 0.41 ± 0.05 V from that of the stack with no layer, for an unknown cause. So the zero of these shifts is unsure by about that much, and those from the blank were mostly more negative than the measured ones.", "left_out_of_the_mean_because": "the gap was under 0.2 eV", "r2SCAN": {"vacuum_step_hafnia_less_silica_eV": -1.581, "slab_gap_eV": 0.027, "highest_filled_state_shares": {"Si": 0.05, "O": 0.95, "Hf": 0.0, "Na": 0.0, "Tc": 0.0}, "lowest_empty_state_shares": {"Si": 0.0, "O": 0.44, "Hf": 0.03, "Na": 0.0, "Tc": 0.52}, "threshold_shift_V": -0.271, "largest_force_left_eV_per_angstrom": 0.398, "dopants": {"Na": {"effective_coordination_number": 4.52, "oxygen_bond_angstrom": 2.384, "share_of_its_oxygens_on_Si": 0.4, "share_of_its_oxygens_on_Hf": 0.16}, "Tc": {"effective_coordination_number": 4.12, "oxygen_bond_angstrom": 1.738, "share_of_its_oxygens_on_Si": 0.08, "share_of_its_oxygens_on_Hf": 0.35}}, "Si_O_Si_bridges": 46, "oxygens_on_one_Si": 5, "O_O_bonds": 0}, "structure_from_the_learned_potentials": {"cell_angstrom": [10.5, 10.5, 32.0], "elements": "Si O O O O O O Si O Si O O Si O Si Si O O O O O O O Si O Si Si Si O Si O O Si O Si O O O Si Si O O O O O O Si Si O O O O O O Si Si O O O O O Si Si O O O O Si O Si O Si Hf O O Hf O O Hf Hf Hf O O Hf O O Hf O O O O O O Hf Hf O O Hf O O O O O O O O Hf O O Hf O O Hf Hf O O Hf O O O O O O Hf O Hf O O O Hf O O O Hf Hf Hf Hf O O O O O Hf Hf Na O O Tc O O O O O O Na Tc O O O Na O O O Tc Tc O O Na O Na O O Tc O O O Tc Na O O", "tags": "111010101010111010011001010101100011111010010110000111001101001101000001211112221112221121212212111211121112221221221211222121111212212121212222111111111111111111111111111111111111", "positions_angstrom": [[8.121, 3.422, 11.422], [0.023, 1.806, 11.922], [8.266, 9.037, 17.112], [4.388, 4.452, 6.071], [3.018, 8.806, 11.631], [7.135, 4.186, 6.004], [0.406, 5.967, 10.394], [8.097, 5.47, 6.379], [0.91, 10.371, 10.878], [2.338, 1.19, 5.815], [7.65, 1.906, 11.712], [5.652, 2.505, 7.448], [6.084, 7.965, 9.625], [7.24, 6.818, 9.62], [9.191, 5.671, 13.088], [0.326, 8.301, 8.44], [6.481, 1.295, 9.771], [5.387, 7.601, 8.049], [7.51, 8.94, 6.982], [8.178, 4.104, 19.288], [4.343, 7.246, 13.35], [2.685, 3.723, 7.783], [7.8, 0.941, 7.573], [1.338, 5.396, 11.613], [9.202, 10.196, 5.427], [9.946, 0.439, 11.24], [0.176, 9.542, 5.758], [3.814, 7.393, 11.803], [9.549, 5.746, 5.678], [0.449, 2.909, 10.806], [8.796, 6.722, 11.835], [5.148, 8.707, 5.787], [6.307, 1.23, 8.22], [0.181, 9.492, 7.372], [1.6, 8.945, 10.902], [8.376, 4.283, 12.786], [9.609, 8.109, 9.509], [4.982, 7.422, 10.714], [7.268, 5.296, 9.122], [5.132, 10.328, 6.043], [9.503, 3.588, 10.534], [1.743, 5.409, 5.843], [5.978, 4.854, 8.285], [9.621, 6.156, 17.884], [0.517, 6.892, 7.65], [3.376, 1.879, 9.557], [3.502, 7.27, 14.74], [0.481, 6.482, 6.076], [0.49, 7.967, 5.29], [2.345, 2.781, 5.358], [3.814, 0.568, 5.498], [6.771, 9.367, 10.181], [1.674, 8.474, 9.347], [0.364, 5.428, 12.934], [2.765, 4.144, 6.213], [6.256, 7.944, 6.718], [7.209, 4.284, 10.375], [9.003, 6.402, 14.457], [8.501, 5.274, 7.955], [1.641, 3.841, 11.345], [6.557, 0.323, 5.38], [7.849, 10.387, 6.311], [7.581, 0.425, 10.682], [0.488, 8.087, 11.757], [1.267, 0.123, 5.186], [0.811, 2.477, 9.279], [5.297, 0.058, 7.669], [2.272, 2.344, 8.528], [1.971, 1.234, 7.399], [5.749, 4.013, 6.894], [7.004, 6.656, 6.099], [9.949, 7.214, 10.828], [9.89, 2.211, 26.379], [3.932, 7.814, 19.368], [7.002, 3.951, 23.161], [0.464, 5.7, 22.656], [9.372, 2.19, 21.091], [3.492, 3.96, 26.806], [2.05, 7.459, 25.284], [4.641, 5.708, 26.372], [3.012, 3.946, 21.425], [2.736, 6.09, 15.412], [1.601, 2.231, 21.138], [9.888, 5.71, 26.388], [5.89, 5.709, 24.787], [5.932, 0.458, 26.753], [0.28, 2.201, 22.65], [1.77, 3.982, 23.108], [8.741, 7.462, 26.814], [3.662, 2.484, 16.756], [8.744, 0.467, 26.814], [6.886, 2.271, 21.233], [8.742, 3.959, 26.809], [4.639, 9.206, 26.378], [0.251, 9.194, 22.682], [0.64, 9.204, 24.802], [3.254, 3.609, 19.242], [8.209, 3.866, 21.436], [2.18, 0.154, 16.346], [0.683, 3.962, 26.752], [4.541, 7.448, 22.818], [4.113, 2.203, 21.286], [9.732, 4.0, 22.822], [3.168, 9.207, 24.99], [1.787, 7.388, 23.126], [8.99, 9.087, 21.439], [3.036, 7.422, 21.345], [8.419, 2.212, 24.99], [0.684, 0.46, 26.752], [7.305, 7.461, 25.281], [3.978, 9.299, 21.374], [3.492, 7.458, 26.805], [9.891, 9.21, 26.389], [5.546, 5.664, 22.685], [8.418, 9.213, 25.003], [3.164, 5.709, 24.989], [8.129, 0.534, 21.39], [0.647, 2.209, 24.797], [4.412, 0.501, 23.06], [6.994, 0.43, 23.14], [0.638, 5.713, 24.8], [3.171, 2.208, 24.996], [5.933, 3.965, 26.753], [5.546, 2.223, 22.73], [3.493, 0.457, 26.809], [5.531, 9.348, 22.7], [8.821, 3.95, 16.514], [1.66, 0.478, 23.162], [4.228, 5.627, 21.069], [7.306, 0.462, 25.286], [1.523, 9.143, 21.19], [8.417, 5.712, 24.999], [5.932, 7.455, 26.748], [4.726, 9.653, 19.442], [7.303, 3.962, 25.28], [2.875, 0.562, 21.516], [4.639, 2.209, 26.385], [2.416, 8.545, 14.479], [5.893, 2.215, 24.802], [4.44, 3.984, 22.965], [0.682, 7.461, 26.762], [5.893, 9.205, 24.795], [2.054, 3.958, 25.28], [2.056, 0.458, 25.282], [8.737, 8.552, 13.568], [7.104, 7.587, 22.908], [9.409, 5.802, 21.088], [8.606, 0.167, 17.588], [6.978, 5.651, 21.266], [8.164, 0.442, 19.242], [1.724, 5.715, 21.079], [1.044, 8.164, 16.852], [5.413, 1.634, 18.721], [6.769, 6.86, 17.03], [1.458, 1.718, 18.645], [4.486, 2.955, 18.15], [6.866, 8.845, 14.926], [9.681, 0.47, 22.825], [0.371, 3.745, 18.32], [9.266, 2.486, 8.382], [6.301, 9.878, 20.844], [7.762, 1.218, 16.594], [5.514, 4.271, 17.788], [9.355, 4.488, 18.017], [8.29, 7.234, 21.444], [3.182, 0.324, 19.469], [7.788, 7.665, 19.904], [2.758, 6.575, 17.732], [4.518, 7.897, 15.899], [5.882, 6.05, 19.263], [9.055, 0.707, 9.874], [8.674, 10.134, 11.917], [6.231, 8.326, 16.393], [10.418, 9.807, 14.875], [9.724, 7.364, 22.86], [2.751, 6.173, 11.661], [1.34, 9.358, 15.675], [0.493, 5.798, 15.314], [10.28, 0.491, 17.487], [5.731, 9.536, 17.594]]}, "structure_after_r2SCAN": {"cell_angstrom": [10.5, 10.5, 32.0], "elements": "Si O O O O O O Si O Si O O Si O Si Si O O O O O O O Si O Si Si Si O Si O O Si O Si O O O Si Si O O O O O O Si Si O O O O O O Si Si O O O O O Si Si O O O O Si O Si O Si Hf O O Hf O O Hf Hf Hf O O Hf O O Hf O O O O O O Hf Hf O O Hf O O O O O O O O Hf O O Hf O O Hf Hf O O Hf O O O O O O Hf O Hf O O O Hf O O O Hf Hf Hf Hf O O O O O Hf Hf Na O O Tc O O O O O O Na Tc O O O Na O O O Tc Tc O O Na O Na O O Tc O O O Tc Na O O", "tags": "111010101010111010011001010101100011111010010110000111001101001101000001211112221112221121212212111211121112221221221211222121111212212121212222111111111111111111111111111111111111", "positions_angstrom": [[8.146, 3.463, 11.445], [0.064, 1.826, 11.909], [8.732, 9.581, 17.043], [4.388, 4.452, 6.071], [2.994, 8.862, 11.653], [7.135, 4.186, 6.004], [0.491, 6.013, 10.417], [8.097, 5.47, 6.379], [0.917, 10.415, 10.799], [2.338, 1.19, 5.815], [7.683, 1.941, 11.702], [5.652, 2.505, 7.448], [6.09, 7.992, 9.609], [7.229, 6.828, 9.624], [9.207, 5.709, 13.105], [0.326, 8.301, 8.44], [6.471, 1.306, 9.775], [5.387, 7.601, 8.049], [7.51, 8.94, 6.982], [8.729, 4.79, 19.188], [4.448, 7.422, 13.328], [2.685, 3.723, 7.783], [7.8, 0.941, 7.573], [1.387, 5.434, 11.656], [9.202, 10.196, 5.427], [9.963, 0.491, 11.182], [0.176, 9.542, 5.758], [3.832, 7.472, 11.812], [9.549, 5.746, 5.678], [0.487, 2.957, 10.822], [8.832, 6.714, 11.814], [5.148, 8.707, 5.787], [6.307, 1.23, 8.22], [0.181, 9.492, 7.372], [1.597, 8.989, 10.883], [8.39, 4.319, 12.821], [9.613, 8.104, 9.509], [4.958, 7.49, 10.684], [7.267, 5.308, 9.119], [5.132, 10.328, 6.043], [9.548, 3.657, 10.587], [1.743, 5.409, 5.843], [5.978, 4.854, 8.285], [10.786, 6.345, 17.763], [0.517, 6.892, 7.65], [3.374, 1.876, 9.561], [3.81, 7.67, 14.784], [0.481, 6.482, 6.076], [0.49, 7.967, 5.29], [2.345, 2.781, 5.358], [3.814, 0.568, 5.498], [6.8, 9.388, 10.154], [1.677, 8.467, 9.35], [0.387, 5.466, 12.957], [2.765, 4.144, 6.213], [6.256, 7.944, 6.718], [7.244, 4.306, 10.376], [9.031, 6.506, 14.439], [8.501, 5.274, 7.955], [1.683, 3.879, 11.373], [6.557, 0.323, 5.38], [7.849, 10.387, 6.311], [7.598, 0.454, 10.661], [0.476, 8.156, 11.762], [1.267, 0.123, 5.186], [0.827, 2.524, 9.294], [5.297, 0.058, 7.669], [2.272, 2.344, 8.528], [1.971, 1.234, 7.399], [5.749, 4.013, 6.894], [7.004, 6.656, 6.099], [9.984, 7.226, 10.827], [10.292, 2.778, 26.292], [4.322, 8.339, 19.314], [7.41, 4.508, 23.066], [0.885, 6.278, 22.572], [9.791, 2.773, 21.01], [3.894, 4.527, 26.719], [2.452, 8.025, 25.197], [5.042, 6.275, 26.285], [3.435, 4.489, 21.334], [2.768, 6.768, 15.514], [2.042, 2.787, 21.078], [10.29, 6.277, 26.301], [6.292, 6.276, 24.7], [6.334, 1.025, 26.666], [0.699, 2.771, 22.559], [2.175, 4.556, 23.013], [9.142, 8.028, 26.728], [4.219, 3.203, 16.587], [9.146, 1.034, 26.727], [7.318, 2.845, 21.13], [9.143, 4.526, 26.722], [5.041, 9.773, 26.291], [0.682, 9.758, 22.597], [1.042, 9.77, 24.716], [3.746, 4.173, 19.131], [8.629, 4.44, 21.353], [2.478, 1.156, 15.927], [1.085, 4.529, 26.665], [4.977, 8.006, 22.74], [4.554, 2.757, 21.181], [10.139, 4.592, 22.717], [3.57, 9.774, 24.903], [2.206, 7.952, 23.044], [9.456, 9.626, 21.296], [3.463, 7.979, 21.278], [8.821, 2.778, 24.903], [1.086, 1.027, 26.666], [7.707, 8.027, 25.194], [4.413, 9.852, 21.291], [3.894, 8.025, 26.718], [10.293, 9.777, 26.303], [5.959, 6.209, 22.608], [8.82, 9.779, 24.916], [3.566, 6.276, 24.902], [8.554, 1.108, 21.278], [1.048, 2.776, 24.71], [4.825, 1.064, 22.968], [7.416, 0.996, 23.037], [1.04, 6.28, 24.714], [3.573, 2.774, 24.909], [6.335, 4.532, 26.666], [5.969, 2.78, 22.636], [3.894, 1.023, 26.722], [5.956, 9.917, 22.617], [9.557, 4.244, 16.525], [2.072, 1.024, 23.065], [4.655, 6.174, 21.002], [7.708, 1.028, 25.199], [1.945, 9.68, 21.101], [8.819, 6.278, 24.913], [6.334, 8.022, 26.662], [5.145, 10.154, 19.367], [7.705, 4.529, 25.194], [3.301, 1.122, 21.423], [5.041, 2.776, 26.298], [3.22, 9.259, 14.678], [6.295, 2.782, 24.715], [4.846, 4.53, 22.884], [1.084, 8.028, 26.675], [6.295, 9.772, 24.709], [2.456, 4.525, 25.193], [2.457, 1.024, 25.195], [9.102, 8.639, 13.498], [7.54, 8.174, 22.808], [9.867, 6.441, 20.969], [8.986, 0.74, 17.433], [7.421, 6.228, 21.201], [8.704, 1.01, 19.13], [2.136, 6.281, 20.98], [1.629, 9.215, 16.974], [5.794, 2.128, 18.581], [7.47, 7.31, 17.063], [2.042, 1.951, 18.234], [4.994, 3.544, 18.04], [7.352, 9.187, 14.903], [10.094, 1.026, 22.708], [0.777, 3.776, 18.599], [9.269, 2.566, 8.371], [6.737, 10.438, 20.747], [7.942, 1.675, 16.521], [6.113, 4.811, 17.817], [10.059, 4.809, 18.029], [8.727, 7.821, 21.355], [3.607, 0.81, 19.371], [8.146, 8.252, 19.828], [2.576, 7.193, 17.86], [5.137, 7.864, 15.807], [6.215, 6.629, 19.227], [9.06, 0.776, 9.836], [8.71, 10.172, 11.868], [6.692, 8.602, 16.331], [11.005, 10.138, 14.58], [10.132, 7.94, 22.825], [2.789, 6.226, 11.764], [1.891, 10.113, 15.559], [0.626, 6.097, 15.241], [10.607, 1.154, 17.095], [6.103, 9.816, 17.466]]}, "run_times": ["melt and quench of 2 cells with the learned potential PET-MAD, 64 runs (180 atoms): 3,535 to 6,091 s each on 4 vCPUs (AMD EPYC).", "r²SCAN relaxation, 128 runs (180 atoms): 208 to 1,401 s each on 16 vCPUs (AMD EPYC, Intel Xeon).", "HSE06 single point (180 atoms): 2,008 s on 16 vCPUs (AMD EPYC)."]}